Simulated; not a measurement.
{"formula": "Y3Mg3IrCu2", "space_group": "P-62m", "property": "relaxed structure and formation energy", "method": {"name": "r²SCAN", "program": "dft", "known_error": "On alloys and other crystals with few anions or none in our tests, it missed measured formation enthalpies by 0.05 eV per atom and volumes by 1.5% on average. Its competing phases and elements may have used any of our builds. Put on one zero, their energies agreed within 0.13 meV per atom in nine of ten, but about one magnetic run in fifty ended in another state."}, "notes": ["A learned potential took the relaxation's first steps, and DFT finished it. No distortion of lower symmetry was looked for, except any that an order of spins or orbitals brings, so the crystal may be unstable against one.", "The values with spin–orbit coupling rest on a further run, with no atom moved. All the others leave it out.", "The hull is built from a list of measured and predicted phases of these elements, in the same method. Most of those were relaxed by a learned potential and then loosely by DFT, which in a few left the potential's cell as it was.", "In our tests the cohesive energies of 22 transition metals missed by 0.4 eV per atom on average, and a compound carries its elements' errors in proportion.", "The states at the Fermi level are averaged over about 0.1 eV.", "The formation energy is relative to hcp Y (ferromagnetic in r²SCAN, unlike the real metal; the moments lower that metal by about 40 meV per Y atom), hcp Mg, fcc Ir and fcc Cu.", "Our list of phases has no other structure of this formula, so none was compared."], "values": {"formation_energy_eV_per_atom": -0.343, "energy_above_hull_meV_per_atom": 31, "cohesive_energy_eV_per_atom": 3.94, "band_gap_eV": 0.0, "states_at_fermi_level_per_eV_per_atom": 0.9, "unenhanced_sommerfeld_coefficient_mJ_per_K2_per_mol_of_atoms": 2.13, "density_g_per_cm3": 5.71, "volume_Å3_per_atom": 21.27, "magnetic_order": "none", "formation_energy_with_spin_orbit_eV_per_atom": -0.34, "band_gap_with_spin_orbit_eV": 0.0, "states_at_fermi_level_with_spin_orbit_per_eV_per_atom": 0.85, "dimensions_of_bonding": 3, "is_polar": false, "nearest_neighbours_Å": {"Mg–Ir": 2.73, "Mg–Cu": 2.81, "Y–Ir": 2.93}, "neighbours": {"Y": "1 Ir at 2.93 Å, 4 Cu at 3.05 Å and 6 Mg (4 at 3.31 and 2 at 3.33 Å)", "Mg": "2 Ir at 2.73 Å, 2 Cu at 2.81 Å, 2 Mg at 3.00 Å and 6 Y (4 at 3.31 and 2 at 3.33 Å)", "Ir": "6 Mg at 2.73 Å and 3 Y at 2.93 Å", "Cu": "3 Mg at 2.81 Å and 6 Y at 3.05 Å"}, "shortest_distances_of_other_pairs_Å": {"Y–Y": 3.81}, "lowest_mixture_of_other_formulas": [{"formula": "Y3Mg3Ir2Cu", "space_group": "P-62m", "share_of_atoms": 0.5, "formation_energy_eV_per_atom": -0.544, "structure_is_from": "OQMD"}, {"formula": "Y2MgCu2", "space_group": "P4/mbm", "share_of_atoms": 0.318, "formation_energy_eV_per_atom": -0.232, "structure_is_from": "the Materials Project"}, {"formula": "Y5Mg13Cu5", "space_group": "Cmcm", "share_of_atoms": 0.182, "formation_energy_eV_per_atom": -0.157, "structure_is_from": "the Materials Project"}], "energy_above_that_mixture_meV_per_atom": 31}, "structure": {"cell": {"a": 7.231, "c": 4.228}, "sites": [["Y", "3f", 0.4046, 0, 0], ["Mg", "3g", 0.7602, 0, 0.5], ["Ir", "1a", 0, 0, 0], ["Cu", "2d", "1/3", "2/3", 0.5]], "relaxed_in": "r²SCAN", "before_relaxation": {"source": "a calculated one from the Open Quantum Materials Database", "space_group": "P-62m", "cell": {"a": 7.264, "c": 4.194}, "sites": [["Y", "3f", 0.4038, 0, 0], ["Mg", "3g", 0.7594, 0, 0.5], ["Ir", "1a", 0, 0, 0], ["Cu", "2d", "1/3", "2/3", 0.5]]}}, "notes_on_the_results": {"notes": ["No lower state came from starting with parallel or opposed spins."]}, "run_times": {"relaxation_and_ground_state": ["The learned potential PET-MAD, first guess at the structure, which DFT may not use (9 atoms): 17 s on 4 vCPUs (AMD EPYC).", "r²SCAN single point, 15 runs: from 10 s (9 atoms, 225 k-points, light settings) to 74 s (18 atoms, 5×5×5 k-mesh, spin-polarised, light settings) on 4 vCPUs, summing to 7.1 min.", "r²SCAN single point, 5 runs (18 atoms, spin-polarised, light settings): from 27 s to 41 s (both of those: 180 k-points) on 16 vCPUs (AMD EPYC), summing to 2.8 min.", "r²SCAN relaxation (9 atoms, 225 k-points, 5 steps): 33 s on 4 vCPUs (AMD EPYC).", "r²SCAN relaxation (9 atoms, 588 k-points, 5 steps): 16 s on 16 vCPUs (AMD EPYC).", "r²SCAN single point with band energies (9 atoms, 324 k-points, bands at 120 k-points): 13 s on 16 vCPUs (AMD EPYC).", "r²SCAN single point with density of states (9 atoms, 112 k-points, 896-point k-mesh for the density of states): 23 s on 4 vCPUs (AMD EPYC).", "r²SCAN+SOC single point with density of states (9 atoms, 112 k-points, 896-point k-mesh for the density of states): 21 s on 16 vCPUs (AMD EPYC).", "Together these used 91 vCPU-minutes."]}}